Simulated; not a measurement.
{"material": "A free film of α-PbO₂-type (Pbcn) SnO2 with (001) faces, 2 layers of cations thick, at its crystal's own lattice, bare", "series": ["A free film of a compound in the phase α-PbO₂-type (Pbcn) with (001) faces, 2 layers of cations thick, at its crystal's own lattice, bare. What changes is the compound.", "A free film of α-PbO₂-type (Pbcn) SnO2 with (001) faces, at its crystal's own lattice, bare. What changes is the thickness."], "method": "Plane-wave PAW DFT in VASP 6.6.1, with static nuclei and a 600 eV cutoff, on a neutral periodic film of Sn4O8 with 14 Å of vacuum and a dipole correction. It was cut from the crystal's r²SCAN+rVV10 structure (indexed on a cell of 4.724, 5.730 and 5.230 Å at 90.0°, 90.0° and 90.0°), with a face of 4.724 × 5.730 Å at 90.0°. Energies are on a 2×3 k-mesh that is shifted off Γ. Levels are on a 4×4 one with Γ, which can miss a band's edge, and so are HSE06's energies, as differences from r²SCAN+rVV10's. One-shot HSE06 is HSE06's energy and levels on r²SCAN+rVV10's orbitals, without self-consistency. There is no vibrational energy, substrate or electrode. The learned potential PET-MAD, with an electrostatic term of ours, relaxed 178 arrangements of a face on 1 cut between the layers of cations, with the inside held, and then 16 whole films. It also relaxed 13 starts made from the forms that like films take at another thickness or strain, in a smaller cell or in a like compound. With steps from PET-MAD, r²SCAN+rVV10 relaxed 3 structures, and this is the lowest. The others ended +0.00 and +0.00 eV from it. One that only DFT keeps may have little or no barrier against leaving its phase. No larger cell was searched, and no other phase unless this film or a like one fell into it. Every atom was free, with no symmetry. The other functionals' values are single points on that structure and on its crystal's. By our own marks, a film keeps its phase if at most a twentieth of its middle layers' bonds break, as few are new, and as vectors they lie within 0.35 Å of the crystal's on average. A bond that moves by over 1.2 Å counts as broken.", "known_errors": ["r²SCAN+rVV10's bare surface energies, as means over Wulff shapes, against 17 measured on oxides, nearly all by calorimetry on powders: 28% off on average (our mark is 25%), and 7 are too large in size; the changes between them are 79% off (mark 50%), and 37 of 49 go the right way. This missed our marks. The measurements disagree too: monoclinic ZrO2 has 3.45 J/m² by its heat of solution (Radha et al., 2009), and 1.93 by that of adsorbing water (Drazin and Castro, 2015).", "r²SCAN+rVV10's shifts of the outer atoms, against 18 from diffraction on TiO2, Al2O3, MgO and ZnO: 64% off on average (our mark is 40%), and 12 are too large in size; 16 of 18 have the right sign. This missed our marks.", "The crystals' ionisation energies in HSE06, one-shot or self-consistent, against 9 from photoemission on oxides and GaN: 7% off on average (our mark is 10%), and 3 are too large in size; the changes between them are 71% off (mark 50%), and 24 of 27 go the right way. This missed our marks.", "A search with twice the effort, from another seed, found a lower form, by over 0.02 J/m², in 0 of 40 bare films that keep their phase. The largest gain was 0.00 J/m², or 0% of their mean surface energy.", "The records give the forms so found, but a film with no such start may have missed as much.", "In PBEsol, Quantum ESPRESSO's energies for each area differ from VASP's by 1.1% on average, in 82 of our bare films.", "On average over the 16 of our bare SnO2 films that had both, one-shot HSE06 differs from self-consistent HSE06 by 1.1% in the energy for each area, +0.05 eV (+0.6%) in the ionisation energy and +0.01 eV (+0.5%) in the gap."], "doubts": ["Some of these results are doubtful; see the notes after them."], "thickness_at_the_crystal's_density_nm": 0.52, "r²SCAN+rVV10_phase": "Of the 12 bonds that its middle has as cut, it has broken 0, and it has made 0 new. As vectors they lie 0.46 Å from the crystal's. The coordination there is 4.8. So it has left its phase, as it was cut.", "energies": {"about": "The film's energy over that of its crystal, for the area of its two faces, so it's their mean.", "excess_energy_J_per_m2": {"r²SCAN+rVV10": 1.757, "r²SCAN": 1.552, "PBEsol": 1.393, "LDA": 1.639, "one-shot HSE06": 1.448, "HSE06": 1.433, "spread_as_percent_of_the_main_value": 21}, "the_compound's_usual_phase": "rutile (P4₂/mnm)", "the_film's_energy_over_that_phase's_crystal_meV_per_cation": {"r²SCAN+rVV10": 1525.3, "r²SCAN": 1361.4, "PBEsol": 1219.3, "LDA": 1421.3, "one-shot HSE06": 1283.2, "HSE06": 1270.2}, "its_own_crystal's_part_of_that_meV_per_cation": {"r²SCAN+rVV10": 41.3, "r²SCAN": 50.4, "PBEsol": 42.4, "LDA": 36.8, "one-shot HSE06": 59.5, "HSE06": 59.1}}, "r²SCAN+rVV10_stress": {"about": "The film's stress beyond its crystal's, as the mean of its two faces. It's positive where a face would shrink, and x is along the cell's first axis.", "excess_stress_N_per_m": {"xx": 2.23, "yy": 2.62, "xy": 0.0}}, "levels_eV": {"the_top's_vacuum_over_the_bottom's": {"r²SCAN+rVV10": 0.0, "r²SCAN": 0.0, "PBEsol": 0.0, "LDA": 0.0, "HSE06": 0.0}, "about_the_edges": "Against the vacuum beside each face. The film's own edges are its last filled and first empty levels, wherever in the film they lie.", "the_film's_own_edges": {"r²SCAN+rVV10": {"top": {"ionisation_energy": 7.64, "electron_affinity": 6.16}, "bottom": {"ionisation_energy": 7.63, "electron_affinity": 6.15}, "gap": 1.48}, "one-shot HSE06": {"top": {"ionisation_energy": 8.51, "electron_affinity": 6.01}, "bottom": {"ionisation_energy": 8.5, "electron_affinity": 6.01}, "gap": 2.49}, "HSE06": {"top": {"ionisation_energy": 8.47, "electron_affinity": 5.97}, "bottom": {"ionisation_energy": 8.46, "electron_affinity": 5.97}, "gap": 2.5}}}, "r²SCAN+rVV10_structure": {"about": "Coordinations are Hoppe's effective ones, with their weighted bond lengths. An anion's charge is Bader's, with its hydrogens'. A face's anions are those down to 1.2 Å under its outer layer of cations.", "space_group_within_0.05_A": "P2_1/c", "its_cut_leaves_two_like_faces": true, "the_crystal": {"coordination": 6.0, "bond_A": 2.063, "bader_charge_e": 2.59, "anions": ["8 O on 3 cations at 2.07 Å, -1.30 e"]}, "layers_of_cations_from_the_top": {"coordination": [4.8, 4.8], "bond_A": [2.038, 2.038], "bader_charge_e": [2.47, 2.47]}, "spacings_between_them_A": [2.517], "their_changes_from_the_crystal's_percent": [-3.7], "each_face's_anions_and_any_foreign_ones_inside": {"top": ["2 O on 2 cations at 1.97 Å, -1.19 e", "2 O on 3 cations at 2.11 Å, -1.28 e"], "bottom": ["2 O on 2 cations at 1.97 Å, -1.19 e", "2 O on 3 cations at 2.11 Å, -1.28 e"]}, "cell_A": [[4.724, 0.0, 0.0], [0.0, 5.73, 0.0], [0.0, 0.0, 18.3]], "fractional_positions": {"O": "0.3118 0.0459 0.6180; 0.1860 0.5460 0.6180; 0.8069 0.1340 0.5365; 0.6908 0.6340 0.5365; 0.3068 0.3688 0.4635; 0.1908 0.8687 0.4634; 0.6859 0.9568 0.3821; 0.8118 0.4567 0.3820", "Sn": "0.4509 0.3289 0.5688; 0.0468 0.8289 0.5688; 0.9510 0.1738 0.4312; 0.5468 0.6738 0.4312"}}, "notes_on_the_results": {"doubts": ["This film has left the phase that it was cut from, so its values are those of what it became, and its energy for each area isn't that phase's surface energy. "]}, "run_times": ["a crystal's r²SCAN+rVV10 relaxation in VASP, with steps from PET-MAD, 2 runs (6 to 12 atoms): 398 to 861 s each on 16 vCPUs (AMD EPYC).", "a search of the faces with the learned potential PET-MAD, 2 runs (12 atoms): 82 to 128 s each on 16 vCPUs (AMD EPYC, Intel Xeon).", "a film's r²SCAN+rVV10 relaxation in VASP, with steps from PET-MAD, 3 runs (12 atoms): 291 to 1,177 s each on 8 vCPUs (AMD EPYC, Intel Xeon).", "relaxations with the learned potential PET-MAD, 2 runs (12 atoms): 25 to 32 s each on 8 vCPUs (AMD EPYC).", "a film's single points in VASP, in r²SCAN+rVV10, r²SCAN, PBEsol and the LDA, with Bader's charges by critic2 (12 atoms): 325 s on 8 vCPUs (Intel Xeon).", "a film's one-shot HSE06 single point in VASP, after one in r²SCAN+rVV10 (12 atoms): 249 s on 16 vCPUs (Intel Xeon).", "a film's HSE06 single point in VASP, after one in r²SCAN+rVV10 (12 atoms): 3,229 s on 16 vCPUs (AMD EPYC).", "a crystal's single points in VASP, in r²SCAN+rVV10, r²SCAN, PBEsol and the LDA, with Bader's charges by critic2, 3 runs (6 to 12 atoms): 265 to 864 s each on 16 vCPUs (AMD EPYC, Intel Xeon).", "a crystal's one-shot HSE06 single point in VASP, after one in r²SCAN+rVV10, 3 runs (6 to 12 atoms): 343 to 1,711 s each on 16 vCPUs (AMD EPYC, Intel Xeon).", "a crystal's HSE06 single point in VASP, after one in r²SCAN+rVV10, 2 runs (12 atoms): 7,518 to 9,567 s each on 60 vCPUs (Intel Xeon).", "a crystal's HSE06 single point in VASP, after one in r²SCAN+rVV10 (6 atoms): 9,553 s on 32 vCPUs (AMD EPYC)."]}